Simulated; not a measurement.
{"formula": "FeCoPt2", "space_group": "Pmm2", "property": "magnetocrystalline anisotropy and orbital moments", "method": {"name": "r²SCAN with spin–orbit coupling, in the projected form, by second variation, summed by tetrahedra", "program": "dft", "known_error": "On 20 ferromagnetic metals in our tests, given their measured structures and orders, it had the measured easy direction for 16 and the anisotropy constant within a factor of two for 10, but another order can reverse its sign. r²SCAN has no unique form for spins that can tilt. On 60 random magnets with small cells, in the DFT code but with smearing, older PAW data and coarser k-meshes, the spin–orbit part in its multicollinear form, which we trust less, differed from the projected form's by a median of 21%, and had the other sign for 6. In the projected form, second variation came within 10% of self-consistent runs for 56 of the 58 of those that had both."}, "notes": ["The anisotropy field is 2K/M, the magnetic hardness is √(K/μ₀M²), and the bound on the energy product is for a coercivity as large as that field.", "With so heavy an element, second variation can be a third off a self-consistent result.", "The anisotropy is for 0 K, and includes the dipolar energy. We haven't tested the orbital moments against measurements.", "An element's sites are numbered as they come in the structure.", "The remaining notes are on the crystal's structure and ground state.", "r²SCAN puts the magnetic metals Cr, Fe and Co too low in energy beside many of their compounds, so one that has been made can seem unstable, most of all where that element is among its competing phases.", "r²SCAN can give a metal moments that are too large, or that the real one lacks, and can choose the wrong order."], "structure": {"cell": {"a": 2.722, "b": 4.33, "c": 4.621}, "sites": [["Fe", "1a", 0, 0, 0], ["Co", "1b", 0, 0.5, 0.339], ["Pt", "1c", 0.5, 0, 0.4814], ["Pt", "1d", 0.5, 0.5, 0.8475]], "relaxed_in": "r²SCAN", "starting_structure": "a calculated one from the Alexandria database"}, "values": {"anisotropy_constant_MJ_per_m3": 0.79, "anisotropy_energy_meV_per_magnetic_atom": 0.13, "easy_axis": "b", "hard_axis": "a", "direction_is_clear_of_the_k_point_error": true, "anisotropy_field_T": 1.5, "magnetic_hardness_parameter": 0.77, "bound_on_the_energy_product_kJ_per_m3": 336, "spin_magnetisation_T": 1.3, "orbital_moments_μB": {"spins along b": {"Fe": 0.084, "Co": 0.086, "Pt1": 0.096, "Pt2": 0.089}, "spins along c": {"Fe": 0.085, "Co": 0.077, "Pt1": 0.085, "Pt2": 0.089}}}, "ground_state": {"method": "r²SCAN", "program": "dft", "energy_above_hull_meV_per_atom": 45, "magnetic_order": "ferromagnetic"}, "notes_on_the_results": {"notes": ["Spin–orbit coupling is added to the collinear state by second variation. In r²SCAN the spin moments within atomic spheres are Fe 3.33, Co 2.19, Pt1 0.43, Pt2 0.43 μB. The magnetic atoms are taken to be those of Fe and Co.", "The easiest direction is b. Spins along c cost 0.134 meV per magnetic atom more, and along a, the hardest, 0.173. The barrier between the first two is K = 0.79 MJ/m³, to within about 0.12 from the k-points and how they are summed.", "In meV per magnetic atom, the energy along c less that along b is made of +0.152 from spin–orbit coupling in second variation with smearing, −0.030 from removing the smearing and +0.012 from the dipolar fields between the atoms (without a sample's shape). Half the change in each element's spin–orbit energy is Fe +0.018, Co +0.066, Pt +0.000. That splits what two elements cause together equally between them, and would add up to the first part if second order were exact. Here the shares add up to +0.084, which is far from it, so they are at best a rough guide to which element causes the anisotropy.", "Orbital moments are means over a site's atoms, projected on orthogonalised (Löwdin) atomic orbitals, in second variation, and positive where parallel to the atom's spin.", "The dipolar part is summed over the spin density of the run without spin–orbit coupling. It leaves out each atom's field on itself, taking an atom to be all the points that lie nearest to it.", "In its projected form, r²SCAN sees the spin density only along the direction that is being tested, so a tilt of the spins away from that direction has no exchange field.", "By the DFT code's own check, second variation's spin–orbit part may be off even in sign, through terms of higher order in the coupling or too coarse a k-mesh.", "The finest k-mesh has 23,814 points. The directions' energies are summed on it by tetrahedra, which have no smearing but converge more slowly with the k-mesh. The density, the spin and orbital moments and the elements' shares have a Gaussian smearing of 0.1 eV. The PAW data and the cutoff, of 627 eV, are the defaults of the DFT code.", "The remaining notes are on the crystal's structure and ground state.", "The crystal lies 45 meV per atom above another structure of this formula, one from OQMD in space group P4/mmm."]}, "run_times": {"this_property": ["r²SCAN single point (4 atoms, 882 k-points, spin-polarised): 47 s on 4 vCPUs (Intel Xeon).", "NumPy and SciPy, dipolar sum over the spin density: 2 s on 4 vCPUs (Intel Xeon).", "r²SCAN single point with force-theorem magnetic anisotropy, continued from the converged state, 2 runs (4 atoms, 882 k-points, spin-polarised): 6.3 min (7,056-point k-mesh for the non-self-consistent bands) and 15 min (23,814-point k-mesh for the non-self-consistent bands) on 4 vCPUs (Intel Xeon).", "Together these used 87 vCPU-minutes."]}}